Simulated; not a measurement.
{"formula": "Cr5As", "space_group": "C2/m", "property": "altermagnetism and spin splitting", "method": {"name": "r²SCAN", "program": "dft", "known_error": "Its classing of a given order agreed with a second analysis for all 137 antiferromagnets in our tests, so it is as sure as the calculated order and structure."}, "notes": ["The remaining notes are on the crystal's structure and ground state.", "r²SCAN puts the magnetic metals Cr, Fe and Co too low in energy beside many of their compounds, so one that has been made can seem unstable, most of all where that element is among its competing phases.", "r²SCAN can give a metal moments that are too large, or that the real one lacks, and can choose the wrong order.", "r²SCAN's large moments on Cr made several metals' volumes over 5% too large in our tests."], "structure": {"cell": {"a": 9.205, "b": 3.349, "c": 5.793, "beta": 108.48}, "sites": [["Cr", "2a", 0, 0, 0], ["Cr", "4i", 0.3317, 0, 0.666], ["Cr", "4i", 0.3323, 0, 0.1657], ["As", "2c", 0, 0, 0.5]], "relaxed_in": "r²SCAN", "starting_structure": "a calculated one from the Alexandria database"}, "values": {"is_altermagnet": false, "largest_spin_moment_within_a_sphere_μB": 3.06}, "ground_state": {"method": "r²SCAN", "program": "dft", "energy_above_hull_meV_per_atom": 170, "magnetic_order": "antiferromagnetic"}, "notes_on_the_results": {"notes": ["In the calculated order, spins are opposed in all of the Cr2–Cr2 pairs at 2.63 Å and in all of the Cr3–Cr3 pairs at 2.63 Å. An element's sites are numbered as they come in the structure. The real crystal's pattern can be another.", "It isn't an altermagnet, since a translation takes one spin's atoms to the other's, which makes the two spins' bands the same at every k-point. None of the orders that were searched is one."]}}